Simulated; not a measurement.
{"formula": "CrH2C4PO4", "space_group": "Cmce", "property": "effective masses", "method": {"name": "r²SCAN+rVV10 without spin–orbit coupling or phonons, as the bare bands' conductivity masses, averaged over each edge's carriers at 300 K", "program": "The DFT code and BoltzTraP2 26.3.1"}, "notes": ["A carrier's mass is the harmonic mean over directions.", "The distance to the next band is the least at one k-point, among the states within 0.1 eV of the edge.", "A density-of-states mass gives the effective density of states at 300 K, and can lie under the conductivity mass where a band isn't parabolic.", "Values are capped at 50 mₑ. A heavier mass is only rough, and the interpolation's noise can make it far too light.", "The remaining notes are on the crystal's structure and ground state.", "In a crystal of molecules, the gap in r²SCAN+rVV10 was typically 35 to 45% narrower than by G₀W₀ in our tests."], "structure": {"cell": {"a": 12.115, "b": 11.292, "c": 9.523}, "sites": [["Cr", "8d", 0.1208, 0, 0], ["H", "8f", 0, 0.1713, 0.2271], ["H", "8f", 0, 0.2567, 0.0239], ["C", "16g", 0.1222, 0.0734, 0.8232], ["C", "16g", 0.2323, 0.1, 0.0628], ["P", "8f", 0, 0.1427, 0.0832], ["O", "16g", 0.1267, 0.1162, 0.7139], ["O", "16g", 0.1967, 0.1585, 0.3972]], "relaxed_in": "r²SCAN+rVV10", "starting_structure": "a measured one from the Crystallography Open Database"}, "values": {"electron_mass_mₑ": 17, "electron_masses_by_direction_mₑ": {"along a": 11, "along b": 14, "along c": "over 50"}, "electron_density_of_states_mass_mₑ": 12, "effective_density_of_conduction_states_at_300_K_per_cm3": 1.1e+21, "conduction_bottom_at": "Γ", "distance_to_the_next_conduction_band_eV": 0.0, "hole_mass_mₑ": 8.0, "hole_masses_by_direction_mₑ": {"along a": 4.5, "along c": 6.8, "along b": "over 50"}, "hole_density_of_states_mass_mₑ": 8.4, "effective_density_of_valence_states_at_300_K_per_cm3": 6.1e+20, "valence_top_at": "Γ", "distance_to_the_next_valence_band_eV": 0.0}, "ground_state": {"method": "r²SCAN+rVV10", "program": "dft", "energy_above_hull_meV_per_atom": 687, "magnetic_order": "none"}, "notes_on_the_results": {"notes": ["Electrons, whose edge lies at Γ: 11.1 mₑ along a, 13.5 along b and 97 along c, with a harmonic mean of 17.2. Their density-of-states mass, with all bands and valleys, is 12.1 mₑ. At the edge's own wavevector, the next band lies 0.04 eV higher. Among the states within 0.1 eV of the edge, that vertical distance falls to zero.", "Holes, whose edge lies at Γ: 4.55 mₑ along a, 6.80 along c and 110 along b, with a harmonic mean of 7.99. Their density-of-states mass, with all bands and valleys, is 8.38 mₑ. At the edge's own wavevector, the next band lies 0.15 eV lower. Among the states within 0.1 eV of the edge, that vertical distance falls to zero.", "The remaining notes are on the crystal's structure and ground state.", "Its volume ends 6% smaller than in the measured structure from which it began. The calculation leaves out thermal and zero-point expansion."], "on_the_method": {"known_error": "We have no test on crystals of molecules or on bands as narrow as its electrons' and holes', whose masses depend strongly on the functional, and whose real carriers often hop as small polarons."}}, "run_times": {"this_property": ["r²SCAN+rVV10 single point with band energies, 6 runs (48 atoms, 16 k-points): from 8 s (bands at 1 k-point) to 3.4 min (bands at 320 k-points) on 16 vCPUs, summing to 5.7 min.", "BoltzTraP2, band interpolation and Boltzmann transport (48 atoms, 7 bands, 156 irreducible k-points): 3 s on 4 vCPUs (AMD EPYC).", "Together these used 91 vCPU-minutes."]}}